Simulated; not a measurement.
{"material": "amorphous Al₆₉Zn₁₈Si₁₃ oxide", "family": "silicate glasses and oxynitrides", "design": {"base": "Al", "second": "Si", "second_percent": 13, "third": "Zn", "third_percent": 18, "fourth": null, "fourth_percent": 0, "nitrogen": 0}, "nominal_atomic_percent": {"Al": 27.88, "O": 59.6, "Si": 5.25, "Zn": 7.27}, "method": "One cell of this glass, which learned potentials quenched from the melt and DFT then relaxed. One cell's values scatter about the glass's. Springs kept the hot anions from pairing. So fast a quench leaves more disorder than a real glass has, and the composition may really crystallise or unmix. VASP then calculated the cells in r²SCAN+rVV10 at one k-point, without spin. A cell counts as relaxed if no force is over 0.15 eV/Å. A learned potential proposes how the ions follow a strain or a field, and directions in which it slides are pinned. That can leave one cell's modulus a fifth too high. The moduli are Voigt's averages, an upper bound. Neighbours are counted within 1.32 times the cation's usual distance to its three nearest anions, and their means are over the cations. The mean bond length averages each kind of bond's median. The formation energy is from the elements' crystals and molecules, whose runs had their own cutoff and k-meshes, with no correction. The electrons' responses are plain r²SCAN's. The spectrum is of independent electrons on a finer mesh, with the empty bands raised by HSE06's shift. Tauc's line is fitted where α is 30,000 to 200,000 per cm, and no gap is given where it ends well below the cells' lowest transitions. The index is at 633 nm, from ε∞ in a finite field, with that spectrum's dispersion.", "check_against_measurements": {"summary": "Against measurements on dense films and bulk glasses of oxides and oxynitrides, this method's mean error, and its root-mean-square error in a change, were: density 1% low and 5% (45 cases); Young's modulus 18% low and 21% (29 cases); index 1% high and 3% (34 cases); dielectric constant κ 3% low and 37% (76 cases); Tauc gap 13% low and 23% (31 cases, and 1 with no value). Over amorphous materials of all sorts, they were 1% high and 2% for 50 bond lengths, and 1% high and 13% for 53 coordination numbers. No formation energy or thermal conductivity was compared.", "properties": {"density": {"bar": "met", "least_change_taken_as_resolved": "12%"}, "Young's modulus": {"bar": "missed, with an error in a change of 21% (23% among films), against a bar of 11% and 64% for predicting no change", "least_change_taken_as_resolved": "26%"}, "refractive index": {"bar": "missed, with an error in a change of 4.1% among films, against a bar of 3.5% and 19% for predicting no change", "least_change_taken_as_resolved": "7%"}, "dielectric constant κ": {"bar": "missed, with an error in a change of 37% (45% among films), against a bar of 15% and 90% for predicting no change", "least_change_taken_as_resolved": "57%"}, "Tauc gap": {"bar": "missed, with an error in a change of 23%, against a bar of 9% and 39% for predicting no change", "least_change_taken_as_resolved": "26%"}, "mean bond length": {"bar": "missed, with an error in a change of 2.7% among films, against a bar of 2% and 22% for predicting no change", "least_change_taken_as_resolved": "4%"}, "mean coordination number": {"bar": "missed, with an error in a change of 13% (15% among films), against a bar of 10% and 69% for predicting no change", "least_change_taken_as_resolved": "17%"}}}, "atoms_in_the_cell": {"Al": 28, "O": 61, "Si": 6, "Zn": 7}, "density_g_per_cm3": 3.269, "youngs_modulus_gpa": 123.014, "mean_coordination": 4.39, "mean_bond_length_angstrom": 1.812, "formation_energy_ev_per_atom": -2.937, "static_dielectric_constant": 7.815, "refractive_index": 1.659, "tauc_gap_ev": 4.93, "bulk_modulus_gpa": 89.899, "shear_modulus_gpa": 48.357, "electronic_dielectric_constant": 2.709, "hse06_gap_between_levels_at_gamma_ev": 5.014, "failures": [], "structure_from_the_learned_potential": {"cubic_cell_side_angstrom": 10.651, "positions_angstrom": {"Al": [[3.656, 5.135, 1.982], [2.427, 2.616, 0.611], [4.775, 8.851, 5.14], [5.134, 6.214, 6.423], [2.992, 0.192, 7.851], [4.646, 3.778, 9.971], [0.398, 9.266, 2.858], [6.317, 6.944, 3.37], [4.756, 0.622, 10.301], [3.751, 3.377, 6.872], [9.031, 6.154, 10.53], [9.436, 4.143, 8.572], [5.153, 1.287, 5.973], [0.997, 8.786, 7.854], [0.449, 5.958, 2.602], [3.324, 7.769, 2.673], [5.776, 7.936, 8.313], [8.153, 2.48, 5.925], [6.197, 9.485, 2.36], [6.521, 2.68, 8.328], [5.723, 6.672, 0.6], [8.387, 4.617, 3.434], [0.754, 3.66, 5.849], [3.136, 2.894, 3.436], [5.722, 4.081, 4.433], [9.117, 7.462, 4.46], [7.297, 0.837, 0.02], [3.454, 8.797, 10.214]], "O": [[6.24, 6.24, 7.786], [4.899, 3.596, 8.221], [10.545, 2.795, 9.008], [6.447, 3.591, 10.071], [9.371, 6.677, 6.02], [2.094, 9.506, 2.945], [0.036, 9.359, 1.152], [3.721, 5.175, 6.403], [3.878, 1.506, 7.165], [0.974, 1.644, 0.861], [7.286, 5.774, 0.324], [10.248, 0.007, 3.627], [7.399, 8.629, 8.248], [10.085, 4.656, 3.158], [3.507, 7.795, 4.473], [4.781, 10.536, 5.149], [1.737, 8.818, 9.512], [8.128, 2.202, 0.681], [5.774, 5.841, 4.81], [3.184, 10.453, 0.621], [9.977, 2.63, 5.607], [6.617, 1.836, 6.714], [4.825, 6.592, 2.324], [8.912, 7.927, 10.279], [1.057, 7.137, 7.288], [2.308, 3.584, 9.748], [4.463, 5.194, 0.354], [1.762, 2.844, 4.548], [9.101, 4.251, 10.569], [7.304, 4.088, 2.168], [4.424, 9.374, 2.538], [8.115, 3.337, 7.737], [4.656, 2.908, 5.293], [2.872, 7.811, 0.925], [8.018, 6.395, 3.585], [4.903, 8.009, 6.732], [1.937, 3.181, 7.191], [6.161, 8.531, 4.062], [2.267, 6.16, 2.786], [7.888, 10.146, 2.628], [1.833, 1.09, 8.914], [0.981, 5.431, 5.294], [9.989, 9.246, 8.187], [8.091, 1.054, 4.802], [10.578, 7.616, 3.422], [9.215, 5.905, 8.782], [6.72, 7.945, 1.611], [5.017, 7.782, 9.918], [4.496, 4.054, 3.164], [7.477, 3.761, 4.758], [8.713, 9.058, 4.904], [2.473, 3.731, 1.928], [8.489, 10.351, 10.11], [3.329, 1.277, 2.816], [4.126, 10.076, 9.049], [10.514, 4.611, 7.193], [5.975, 0.019, 0.906], [4.115, 2.227, 0.113], [10.548, 6.299, 0.928], [6.211, 1.196, 9.332], [2.034, 9.781, 6.926]], "Si": [[7.561, 3.948, 0.564], [8.712, 9.07, 9.115], [8.624, 10.424, 4.084], [1.471, 2.673, 8.694], [3.244, 10.449, 2.279], [0.14, 6.074, 6.572]], "Zn": [[1.105, 10.596, 10.545], [10.006, 2.467, 0.361], [8.668, 9.051, 1.176], [2.677, 6.258, 5.118], [0.979, 7.723, 0.323], [8.061, 6.665, 7.499], [0.288, 1.638, 4.248]]}}, "structure_relaxed_by_dft": {"cubic_cell_side_angstrom": 10.619, "positions_angstrom": {"Al": [[3.641, 5.132, 1.965], [2.418, 2.598, 0.619], [4.749, 8.844, 5.11], [5.094, 6.212, 6.416], [2.99, 0.18, 7.816], [4.632, 3.775, 9.932], [0.403, 9.233, 2.859], [6.305, 6.923, 3.368], [4.747, 0.614, 10.268], [3.731, 3.36, 6.844], [9.011, 6.132, 10.491], [9.405, 4.11, 8.556], [5.139, 1.285, 5.933], [0.995, 8.773, 7.824], [0.445, 5.924, 2.61], [3.319, 7.757, 2.659], [5.74, 7.964, 8.289], [8.129, 2.473, 5.916], [6.189, 9.461, 2.365], [6.501, 2.663, 8.304], [5.712, 6.657, 0.597], [8.365, 4.596, 3.442], [0.749, 3.648, 5.835], [3.138, 2.899, 3.432], [5.708, 4.082, 4.416], [9.098, 7.44, 4.466], [7.284, 0.835, 0.042], [3.444, 8.769, 10.186]], "O": [[6.183, 6.247, 7.794], [4.882, 3.583, 8.187], [10.489, 2.738, 8.98], [6.428, 3.579, 10.04], [9.327, 6.644, 6.022], [2.097, 9.477, 2.924], [0.022, 9.305, 1.158], [3.693, 5.154, 6.371], [3.873, 1.49, 7.13], [0.969, 1.617, 0.875], [7.273, 5.753, 0.33], [10.229, 0.013, 3.62], [7.37, 8.636, 8.217], [10.06, 4.607, 3.152], [3.499, 7.772, 4.452], [4.77, 10.531, 5.059], [1.733, 8.801, 9.48], [8.098, 2.205, 0.719], [5.758, 5.838, 4.811], [3.198, 10.413, 0.603], [9.943, 2.623, 5.587], [6.596, 1.809, 6.697], [4.822, 6.582, 2.311], [8.893, 7.899, 10.213], [1.04, 7.113, 7.317], [2.269, 3.571, 9.729], [4.449, 5.188, 0.343], [1.761, 2.855, 4.532], [9.079, 4.229, 10.534], [7.263, 4.089, 2.183], [4.421, 9.336, 2.52], [8.082, 3.328, 7.71], [4.635, 2.901, 5.26], [2.86, 7.773, 0.919], [8.004, 6.376, 3.584], [4.882, 8.016, 6.705], [1.929, 3.149, 7.165], [6.151, 8.51, 4.056], [2.261, 6.141, 2.792], [7.874, 10.116, 2.619], [1.841, 1.067, 8.891], [0.958, 5.419, 5.287], [9.97, 9.268, 8.15], [8.054, 1.075, 4.761], [10.558, 7.579, 3.426], [9.191, 5.877, 8.746], [6.728, 7.925, 1.605], [5.003, 7.77, 9.903], [4.483, 4.072, 3.154], [7.449, 3.758, 4.765], [8.702, 9.039, 4.903], [2.465, 3.728, 1.92], [8.488, 10.337, 10.098], [3.335, 1.296, 2.771], [4.135, 10.03, 9.001], [10.502, 4.579, 7.197], [5.957, 0.021, 0.914], [4.098, 2.221, 0.093], [10.503, 6.267, 0.939], [6.206, 1.186, 9.312], [2.036, 9.746, 6.877]], "Si": [[7.533, 3.942, 0.574], [8.691, 9.072, 9.077], [8.605, 10.404, 4.074], [1.452, 2.647, 8.666], [3.249, 10.424, 2.264], [0.135, 6.052, 6.586]], "Zn": [[1.064, 10.543, 10.506], [9.978, 2.454, 0.383], [8.634, 8.96, 1.188], [2.667, 6.2, 5.037], [0.978, 7.673, 0.306], [8.006, 6.63, 7.486], [0.282, 1.661, 4.206]]}}, "run_times": ["melt and quench on the learned potential PET-MAD-S 1.6 (with VASP's single points, to correct its pressure), 6 runs (99 to 102 atoms): 4,097 to 4,565 s each on 4 vCPUs (AMD EPYC).", "r²SCAN+rVV10 relaxation in VASP, 6 runs (99 to 102 atoms): 334 to 810 s each on 16 vCPUs (AMD EPYC, Intel Xeon).", "r²SCAN response to a field in VASP, 4 runs (99 to 102 atoms): 506 to 1,031 s each on 16 vCPUs (Intel Xeon).", "r²SCAN+rVV10 force constants in VASP, 4 runs (99 to 102 atoms): 761 to 1,131 s each on 16 vCPUs (AMD EPYC).", "r²SCAN+rVV10 elastic constants in VASP, 5 runs (99 to 102 atoms): 1,005 to 1,939 s each on 16 vCPUs (AMD EPYC, Intel Xeon).", "HSE06 levels in VASP, 4 runs (99 to 102 atoms): 124 to 178 s each on 16 vCPUs (AMD EPYC).", "r²SCAN optical spectrum in VASP, 4 runs (99 to 102 atoms): 425 to 583 s each on 16 vCPUs (AMD EPYC, Intel Xeon).", "r²SCAN+rVV10 elastic constants in VASP, with no result: 1,765 s on 16 vCPUs (AMD EPYC)."]}